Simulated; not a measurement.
{"formula": "YSc3O6", "space_group": "Ia-3", "property": "point defect", "of": {"defect": "Mg on Y's site"}, "method": {"name": "DD-RSH-CAM supercell at one k-point, with the atoms relaxed from where r²SCAN left them after a search in PBEsol, and corrected for its size, with r²SCAN's changes of energy in a larger supercell of 160 atoms", "program": "VASP 6.6.1, with our DFT code for the band gap and the permittivities, and pydefect 0.10.1 for the correction", "known_error": "Four deep acceptors' levels were 0.4 to 1.2 eV deeper than measured; those tests had no larger supercell and no relaxation in the hybrid."}, "notes": ["This Mg has no valence electron left to give once the defect's charge is −1, so at +1 the further holes are on the host's atoms. Only the nearest neighbours are listed, so longer bonds may be left out.", "The remaining notes are on the crystal's structure and ground state.", "The gap in r²SCAN is typically 20 to 30% too narrow, by our tests."], "caution": "Some of these results are doubtful; see the notes after them.", "values": {"host_band_gap_eV": 7.06, "stable_charges": [2, 1, 0, -1], "transition_levels": [{"charges": "+2/+1", "above_valence_band_eV": 1.54, "below_conduction_band_eV": 5.53}, {"charges": "+1/0", "above_valence_band_eV": 1.54, "below_conduction_band_eV": 5.52}, {"charges": "0/-1", "above_valence_band_eV": 1.82, "below_conduction_band_eV": 5.24}], "capture_of_a_carrier": {"charge_before": 0, "captures": "electron", "zero_phonon_line_eV": 5.24, "relaxation_energy_eV": 1.58, "mean_phonon_energy_meV": 56, "huang_rhys_factor": 28.5, "classical_barrier_to_nonradiative_capture_eV": 2.11, "emission_peak_if_radiative_eV": 3.66, "emission_width_at_300_K_eV": 0.79}}, "structure": {"cell": {"a": 10.032}, "sites": [["Y", "8a", 0, 0, 0], ["Sc", "24d", 0.2804, 0, 0.25], ["O", "48e", 0.1022, 0.1484, 0.6318]], "relaxed_in": "r²SCAN", "starting_structure": "an ordered model of a disordered alloy, made by putting other elements into a structure from the Materials Project or the Crystallography Open Database and relaxing it with the learned potential PET-OMat"}, "ground_state": {"method": "r²SCAN", "program": "our DFT code", "energy_above_hull_meV_per_atom": 33, "magnetic_order": "none"}, "notes_on_the_results": {"notes": ["Charges from +3 to −1 were calculated, in a supercell of 80 atoms whose images lie 10.0 Å apart. There, at one mean-value k-point, away from Γ, VASP relaxed 18 defect structures with PBEsol, and then, with r²SCAN, the best at each charge that the defect held. A relaxation stops, often at its first step in the second functional, once it is predicted to gain under 4 meV more in the first or 8 meV in the second, and that gain is counted. One that runs out of steps may have up to 50 meV left. The size correction (after Kumagai and Oba) uses a static permittivity of 17.1.", "VASP then relaxed the perfect cell and four of the defect's structures in DD-RSH-CAM, on the same lattice. The perfect cell's atoms moved by up to 0.02 Å, which gained 0.10 eV, and the defect's structures were given the same moves beforehand. The valence-band top is the perfect cell's highest level, moved by r²SCAN's step from its k-point to the true top. The gap of 7.06 eV is DD-RSH-CAM's by our DFT code on r²SCAN's structure, plus the 0.07 eV by which relaxing widened it at the cell's k-point. DD-RSH-CAM's share of exact exchange falls from 100% at short range to 24% at long range, which is the inverse of the crystal's electronic permittivity, and is half way between at 0.3 Å.", "With r²SCAN, VASP also relaxed the states that are stable or nearly so in a larger supercell, of 160 atoms whose images lie 14.2 Å apart, and corrected them likewise. That changed their energies by +0.01 eV at +1, 0.00 eV at 0 and +0.03 eV at −1. DD-RSH-CAM wasn't run in that cell, and its energies at those charges are given the same changes.", "As the Fermi level rises through the gap, the defect's charge goes from +2 to +1, then 0, then −1. (+2/+1) lies 1.54 eV above the valence-band top and 5.53 eV below the conduction-band bottom. (+1/0) lies 1.54 eV above the valence-band top and 5.52 eV below the conduction-band bottom. (0/−1) lies 1.82 eV above the valence-band top and 5.24 eV below the conduction-band bottom.", "Counting from the valence-band top, the study from r²SCAN's energies, in HSE06's gap of 5.4 eV, has (+1/0) unsettled at 0.21 eV; (0/−1) at 0.92 eV. That puts (0/−1) 4.49 eV below HSE06's conduction-band bottom. That study's energy at a charge of 0 isn't plain r²SCAN's, whose self-interaction tends to spread a carrier. The trapped hole's energy is taken from its orbital, as calculated in the same structure without that carrier.", "At a charge of −1, it has 6 O at 2.16 Å, where Y had 6 O at 2.23 Å. At a charge of 0, with one unpaired electron and 78% of the atoms' spin on one O, it has 6 O at 2.06 to 2.30 Å, where Y had 6 O at 2.23 Å. At a charge of +1, it has 6 O at 1.98 to 2.23 Å, where Y had 6 O at 2.23 Å, and lies 0.3 Å off the site, and one O atom has moved 0.8 Å off its site, and two O have formed a bond of 1.50 Å. At a charge of +2, with one unpaired electron and 78% of the atoms' spin on one O, it has 5 O at 1.96 to 2.06 Å, where Y had 6 O at 2.23 Å (of which 1 O is now 2.63 Å away), and lies 0.4 Å off the site, and one O atom has moved 0.9 Å towards the defect's site, and two O have formed a bond of 1.49 Å.", "The defect's own relaxation in DD-RSH-CAM gained 0.93 eV at +2, 0.06 eV at +1, 0.07 eV at 0 and 0.02 eV at −1. With self-interaction taken out, the study in r²SCAN traps a hole 0.92 eV from the valence-band top, at a charge of 0. Methods can differ by half an eV or more on such a carrier, even on one structure.", "At a charge of 0 the defect can capture an electron from the conduction-band bottom, which frees 5.24 eV. The atoms then move, by 2.4 amu^½ Å in mass-weighted distance, and give 1.58 eV to phonons, so the emission peaks at 3.66 eV. Of that relaxation, 0.35 eV is the correction for the cell's size, mostly for the ions' polarisation beyond it. The motion and its forces are only those within the cell. By the forces that set off that motion, the phonons' mean energy is 56 meV, and so the Huang–Rhys factor is 28. That makes the band 0.70 eV wide at half its height in the cold, and 0.79 eV at 300 K. The two states' parabolas cross 2.1 eV up, which is the classical barrier to capture without light. Any error in DD-RSH-CAM's gap passes into these energies. Stiff modes rule the phonons' mean energy, so the Huang–Rhys factor is a lower bound. This hybrid's light wasn't checked against measurement.", "The charge +1 is stable by only 0.01 eV, which is within this method's error, so it may not be stable at all. In the study in r²SCAN, the last hole at a charge of +1 is bound hardly more deeply, if at all, than one that traps itself in the perfect crystal, which gains 0.48 eV with its self-interaction avoided. So it may belong or pass to the host, and that charge may not be stable. In our tests on nine oxides of Zn, Cd or main-group metals, DD-RSH-CAM's gap was always wider than the measured one, by 0.7 eV on average. So this gap may be too wide, and levels may lie nearer one edge or both than is given."]}, "run_times": {"this_property": ["Our DFT code, r²SCAN DFPT permittivity and Born charges with their ground state (40 atoms, 3×3×3 k-mesh, further k-points of its own for the field's response): 27 s on 16 vCPUs (AMD EPYC).", "Our DFT code, RPA@r²SCAN dielectric matrix at one q-point with its ground state (40 atoms, 1 k-point, 2,106 empty bands, 100 eV screening cutoff): 77 s on 16 vCPUs (AMD EPYC).", "Our DFT code, DD-RSH-CAM single point (40 atoms, 3×3×3 k-mesh): 69 s on 16 vCPUs (AMD EPYC).", "Our DFT code, DD-RSH-CAM's screened stand-in single point with band energies (40 atoms, 3×3×3 k-mesh, bands at 4 k-points): 5.2 min on 16 vCPUs (Intel Xeon).", "Our DFT code, r²SCAN single point (40 atoms, 3×3×3 k-mesh): 6 s on 16 vCPUs (AMD EPYC).", "Our DFT code, HSE06 single point with band energies (40 atoms, 3×3×3 k-mesh, bands at 4 k-points): 2.9 min on 16 vCPUs (AMD EPYC).", "Our DFT code, r²SCAN single point with band energies (40 atoms, 32 k-points, bands at 4 k-points): 40 s on 4 vCPUs (Intel Xeon Platinum 8259CL).", "Our DFT code, r²SCAN DFPT Γ-point phonons, permittivity and Born charges with their ground state (40 atoms, 3×3×3 k-mesh, further k-points of its own for the field's response): 1.7 min on 16 vCPUs (AMD EPYC).", "pydefect, finite-size charge corrections, 32 runs: 2 to 4 s each on 4 vCPUs (AMD EPYC), summing to 87 s.", "Its runs, timed or not, include those on the perfect crystal, and the semilocal search for the defect's structures."]}}